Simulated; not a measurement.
{"formula": "Mg9Ni4In11", "space_group": "Cmmm", "property": "plasma frequency and Fermi velocity", "method": {"name": "r²SCAN", "program": "The DFT code and BoltzTraP2 26.3.1", "known_error": "In our tests on 28 metals, its plasma frequencies missed the measured ones by 13% in the median and were mostly too high, most of all in the magnets Fe and FeSn, at 1.7 and 2.6 times the measured."}, "notes": ["BoltzTraP2 interpolated the bands from 10032 irreducible k-points. The sums over the Fermi surface are at 300 K, without spin–orbit coupling. The plasma frequency is Drude's, unscreened. All electrons are taken to have one mean free path λ, which isn't calculated. Correlations that make electrons heavier are left out."], "values": {"plasma_frequency_eV": 4.4, "rms_fermi_velocity_1e5_m_per_s": 6.35, "resistivity_times_mean_free_path_1e-16_ohm_m2": 17.6, "lowest_plasma_frequency_eV": 3.97, "highest_plasma_frequency_eV": 4.98, "resistivity_times_mean_free_path_along_best_axis_1e-16_ohm_m2": 14.8, "resistivity_times_mean_free_path_along_worst_axis_1e-16_ohm_m2": 21.0}, "structure": {"cell": {"a": 13.886, "b": 20.436, "c": 3.346}, "sites": [["Mg", "2a", 0, 0, 0], ["Mg", "8p", 0.1059, 0.2371, 0], ["Mg", "8p", 0.1509, 0.4263, 0], ["Ni", "8p", 0.1502, 0.1022, 0], ["In", "2c", 0.5, 0, 0.5], ["In", "4h", 0.1851, 0, 0.5], ["In", "4j", 0, 0.126, 0.5], ["In", "4j", 0, 0.342, 0.5], ["In", "8q", 0.2446, 0.3263, 0.5]], "relaxed_in": "r²SCAN", "starting_structure": "a calculated one from the Alexandria database"}, "ground_state": {"method": "r²SCAN", "program": "dft", "energy_above_hull_meV_per_atom": 61, "magnetic_order": "none"}, "notes_on_the_results": {"notes": ["The plasma frequency is 4.98 eV along c, 4.18 along a and 3.97 along b, with a root mean square of 4.40. On their own k-mesh, these sums have 0.36 states per eV and atom at the Fermi level.", "The resistivity times λ is 14.8 × 10⁻¹⁶ Ω m² along c, 18.3 along a and 21.0 along b, with a harmonic mean of 17.6."]}, "run_times": {"this_property": ["r²SCAN single point with band energies, 27 runs (24 atoms, 108 k-points): from 31 s (bands at 90 k-points) to 4.8 min (bands at 912 k-points) on 16 vCPUs, summing to 67 min.", "BoltzTraP2, band interpolation and Boltzmann transport, 5 runs (24 atoms): from 5 s (11 bands, 36 irreducible k-points) to 15 s (11 bands, 1,372 irreducible k-points) on 4 vCPUs, summing to 43 s.", "BoltzTraP2, band interpolation and Boltzmann transport, 2 runs (24 atoms, 11 bands): 53 s (3,837 irreducible k-points) and 5.5 min (10,032 irreducible k-points) on 32 vCPUs.", "Together these used 21 vCPU-hours."]}}